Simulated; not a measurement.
{"formula": "TiNbSn", "space_group": "Cmcm", "property": "Bader charges", "method": {"name": "r²SCAN, with Bader's analysis of the density", "program": "our DFT code", "known_error": "In our tests on over 100 crystals, our DFT code's and VASP's mean charges of an element differed by 0.01 e in the median, and by about 0.3 e at most, in perchlorates, where our DFT code's match a calculation with all the electrons."}, "notes": ["A Bader charge is not an oxidation state: in a salt it's usually smaller, and in an alloy it also counts how the atoms share the space.", "Our own script averages the atoms' charges, and gives any maximum of the density on a bond between two like atoms of a non-metal or metalloid to those atoms.", "Electrons between the atoms, as in an electride, count as an atom's unless the density has a maximum there.", "The values leave out spin–orbit coupling."], "caution": "The crystal's structure or ground state is in some doubt; see the notes after the results.", "structure": {"cell": {"a": 3.519, "b": 14.007, "c": 4.547}, "sites": [["Ti", "4c", 0, 0.0733, 0.25], ["Nb", "4c", 0, 0.7381, 0.25], ["Sn", "4c", 0, 0.4014, 0.25]], "relaxed_in": "r²SCAN", "starting_structure": "a calculated one from the Open Quantum Materials Database"}, "values": {"mean_charges_e": {"Ti": 0.96, "Nb": 0.13, "Sn": -1.09}, "mean_basin_volumes_Å3": {"Ti": 12.7, "Nb": 18.5, "Sn": 24.8}}, "ground_state": {"method": "r²SCAN", "program": "our DFT code", "energy_above_hull_meV_per_atom": 11, "magnetic_order": "antiferromagnetic"}, "notes_on_the_results": {"notes": ["The remaining notes are on the crystal's structure and ground state.", "DFT often gives a metal weak moments that the real one lacks, so this one's may not be real."]}, "run_times": {"this_property": ["Our DFT code, r²SCAN single point with Bader charges (12 atoms, 480 k-points, spin-polarised): 52 s on 16 vCPUs (AMD EPYC)."]}}